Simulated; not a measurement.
{"formula": "Ta5Ge3", "space_group": "I4/mcm", "property": "relaxed structure and ground state", "method": {"name": "r²SCAN-L", "program": "VASP 6.6.1", "in_general": "The crystal is relaxed with density functional theory in VASP, a plane-wave PAW code, using r²SCAN-L, a meta-GGA functional that takes the density's Laplacian in place of the orbitals' kinetic energy, with spin. DFT starts from a learned potential's guess (PET-MAD or PET-OMat) where that lies near the starting structure, and from the starting structure too where the guess goes far. A few collinear magnetic orders are tried wherever a moment survives, and the relaxation keeps the starting symmetry unless such an order lowers it. All this is at 0 K, for perfectly ordered crystals, without zero-point energy, spin–orbit coupling, a Hubbard U or long-range dispersion forces. VASP gives the energies, forces and stresses, and our own optimiser moves the atoms and the cell, with the stress corrected for the finite cutoff. With moments it converges badly in VASP at these settings. In our tests on 16 small magnets a tenth of its runs failed, and only four crystals had a result after four or more hours on 16 CPUs. Four elements that it doesn't take here converged in it to energies that seem too low by over 0.1 eV per atom, and a compound could do the same.", "caveats": ["In our tests this functional took one or more elements, which it isn't run on, to energies that seem too low by over 0.1 eV per atom. A compound could do the same."]}, "values": {"volume_Å3_per_atom": 16.64, "density_g_per_cm3": 14.0, "formation_energy_eV_per_atom": -0.334, "band_gap_eV": 0.0, "magnetic_order": "none"}, "structure": {"cell": {"a": 6.645, "c": 12.062}, "sites": [["Ta", "4c", 0, 0, 0], ["Ta", "16l", 0.1602, 0.6602, 0.1546], ["Ge", "4a", 0, 0, 0.25], ["Ge", "8h", 0.3637, 0.8637, 0]], "relaxed_in": "r²SCAN-L", "starting_structure": "a calculated one from the Materials Project", "before_relaxation": {"space_group": "I4/mcm", "cell": {"a": 6.635, "c": 12.017}, "sites": [["Ta", "4c", 0, 0, 0], ["Ta", "16l", 0.1608, 0.6608, 0.1538], ["Ge", "4a", 0, 0, 0.25], ["Ge", "8h", 0.3641, 0.8641, 0]]}}, "notes_on_the_results": {"notes": ["Relaxed Ta₅Ge₃: space group I4/mcm, 16 atoms in the primitive cell, 16.64 Å³ per atom, 14.00 g/cm³", "Neighbours: Ta1 has 6 Ge (4 at 2.58 and 2 at 3.02 Å) and 8 Ta at 3.12 Å. Ta2 has 5 Ge (1 at 2.67, 2 at 2.72 and 2 at 2.75 Å) and 10 Ta (6 at 2.85 to 3.14 and 4 at 3.53 Å). Ge1 has 10 Ta (8 at 2.75 and 2 at 3.02 Å). Ge2 has 1 Ge at 2.56 Å and 8 Ta (2 at 2.58, 2 at 2.67 and 4 at 2.72 Å).", "Formation energy: −0.334 eV per atom, from bcc Ta (space group Im-3m) and Ge (space group Fd-3m).", "Magnetism: no moments. No lower state came from starting with parallel spins.", "Band gap (r²SCAN-L): none, so it is a metal. The density of states at the Fermi level, averaged over about 0.1 eV, is 0.43 per eV per atom."]}, "run_times": {"this_calculation": ["VASP, r²SCAN-L single point, 2 runs (16 atoms, light settings): 13 min (16 k-points, spin-polarised) and 17 min (5×5×5 k-mesh) on 4 vCPUs.", "VASP, r²SCAN-L single point, 2 runs (16 atoms): 17 min (200 k-points) and 52 min (5×5×5 k-mesh, spin-polarised, light settings) on 16 vCPUs (AMD EPYC).", "The learned potential PET-OMat, finite-difference Hessian to precondition DFT's relaxation, 2 runs (16 atoms): 9 to 11 s each on 4 vCPUs (AMD EPYC).", "VASP, r²SCAN-L relaxation, 2 runs (16 atoms): 16 min (75 k-points, 4 steps) and 21 min (200 k-points, 3 steps) on 16 vCPUs.", "VASP, r²SCAN-L single point with band energies (16 atoms, 200 k-points, bands at 61 k-points): 16 min on 16 vCPUs (Intel Xeon).", "Together these used 34 vCPU-hours."]}}